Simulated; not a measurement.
{"formula": "Sr2Co2Ge2N", "space_group": "C2/m", "property": "orbital make-up of the electronic states", "method": {"name": "r²SCAN, with Löwdin's projections of the states", "program": "our DFT code", "known_error": "In our tests on 61 crystals, our DFT code and VASP agreed within 0.05 eV on a centre and 1 point on a share nine times in ten, but another choice of orbitals often changes a share by 10 to 60% of itself, and typically moves a centre by 0.1 eV, or by 0.3 for an early metal's d and 0.7 for a metal's p."}, "notes": ["Our DFT code projects the states on free atoms' orbitals, made orthogonal by Löwdin's method, and our own script averages over energy, so counts and shares are approximate.", "A shell's centre is the mean energy of the middle 80% of its filled states, over all its element's atoms, and its marks are the means around their 10% and 90% points. Its count includes its share of the bonds, so a formally empty shell has one too.", "What a shell has below the lowest energy that is counted, as in the 2s bands of N, O and F, is left out, so its count can be short.", "Energies are from the Fermi level, and states are counted down to −12 eV, or −17 for Ge 4s. A shell may have gaps between its marks, so its centre is a mean and needn't be a level. Weight in a distant band can pull a mark far out, and the centre too.", "Densities of states are of both spins, and are converged to about 5%, except beside narrow peaks and in dips. Those at the Fermi level are averaged over about 0.1 eV, so beside a steep edge they take in its tail.", "The rest of the states lies in shells that aren't named, such as most elements' outer s, or in no orbital, as between the atoms. Most metals' empty p shells aren't projected on, so their neighbours' counts and shares take in part of that weight.", "The empty d shell of Sr is projected on for the shares, and not for the counts.", "The d shell of Sr is wide enough to take in part of the neighbours' states, so its weight at the Fermi level can be too high.", "The remaining notes are on the crystal's structure and ground state.", "r²SCAN can give a metal moments that are too large, or that the real one lacks, and can choose the wrong order.", "r²SCAN puts the magnetic metals Cr, Fe and Co too low in energy beside many of their compounds, so this crystal's energy above the hull may be too high."], "caution": "The crystal's structure or ground state is in some doubt; see the notes after the results.", "structure": {"cell": {"a": 11.904, "b": 4.019, "c": 7.208, "beta": 130.35}, "sites": [["Sr", "4i", 0.4448, 0, 0.1874], ["Co", "4i", 0.1791, 0, 0.2891], ["Ge", "4i", 0.1865, 0, 0.6249], ["N", "2a", 0, 0, 0]], "relaxed_in": "r²SCAN", "starting_structure": "a calculated one from the Alexandria database"}, "values": {"filled_shells": {"Co 3d": {"electrons_per_atom": 7.7, "centre_eV": -2.58, "lower_mark_eV": -4.9, "upper_mark_eV": -0.9}, "Ge 4s": {"electrons_per_atom": 1.6, "centre_eV": -8.79, "lower_mark_eV": -9.9, "upper_mark_eV": -5.1}, "Ge 4p": {"electrons_per_atom": 3.4, "centre_eV": -2.65, "lower_mark_eV": -4.3, "upper_mark_eV": -0.7}, "N 2p": {"electrons_per_atom": 4.4, "centre_eV": -4.57, "lower_mark_eV": -6.0, "upper_mark_eV": -1.8}}, "states_at_the_fermi_level_per_eV_per_atom": 0.5, "mean_states_per_eV_per_atom_in_ranges_from_the_fermi_level": {"−1.5 to 0 eV": 0.57, "−0.3 to 0 eV": 0.43, "0 to 0.3 eV": 0.49, "0 to 1.5 eV": 0.6}, "shares_at_the_fermi_level_percent": {"Co 3d": 51, "Ge 4p": 21, "Sr 4d": 14, "N 2p": 8, "Ge 4s": 1, "the rest": 5}, "states_at_the_fermi_level_per_eV_per_atom_of_its_element": {"Sr 4d": 0.25, "Co 3d": 0.89, "Ge 4s": 0.021, "Ge 4p": 0.37, "N 2p": 0.29}}, "ground_state": {"method": "r²SCAN", "program": "our DFT code", "energy_above_hull_meV_per_atom": 18, "magnetic_order": "antiferromagnetic"}, "notes_on_the_results": {"notes": ["Within 1.5 eV of the Fermi level the density of states, per eV and atom and averaged over about 0.1 eV, is highest (0.89) at −1.30 eV. Within 1.5 eV of the Fermi level it is lowest (0.39) at −0.75 eV.", "The remaining notes are on the crystal's structure and ground state.", "In its magnetic order, a distortion strains the crystal by up to 0.6% and shifts atoms by up to 0.03 Å, which is averaged out in the structure that is given."]}, "run_times": {"this_property": ["Our DFT code, r²SCAN single point with density of states, 2 runs (14 atoms, 210 k-points, 1,440-point k-mesh for the density of states, spin-polarised): 3.0 to 3.1 min each on 16 vCPUs (AMD EPYC).", "Of these, the runs added for the analysis of the shells (methods run: r²SCAN) used 48 vCPU-minutes.", "Of these, the runs added for the analysis of the Fermi level (methods run: r²SCAN) used 50 vCPU-minutes.", "A calculation may also rest on runs that weren't added for it."]}}